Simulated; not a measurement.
{"formula": "Y2Mo4O15", "space_group": "P2_1/c", "property": "an insulator's gap by GW with its levels iterated, and r²SCAN's screening held", "method": {"name": "evGW₀, starting from the crystal as relaxed in r²SCAN", "program": "VASP 6.6.1; our DFT code", "as_run": ["evGW₀, by VASP on top of our DFT code's G₀W₀, on the structure that r²SCAN relaxed in our DFT code, without spin–orbit coupling or phonons. The levels in G are iterated, while the orbitals and the screening stay r²SCAN's."], "by_quantity": ["band gap, least direct gap: evGW₀"], "in_general": "The quasiparticle levels are put back into the Green's function until they reproduce themselves, while the orbitals and the screening stay r²SCAN's. That suits s and p semiconductors, and fails where r²SCAN's bands are poor. Spin–orbit coupling and phonons are left out. On nine simple solids it missed measured gaps, with phonons' effect removed, by 0.1 eV on average and 0.4 at worst. Our DFT code calculates the first step and VASP the further cycles. Our own scripts extrapolate the first step in plane waves and k-points, add the cycles' change, and interpolate onto denser bands."}, "notes": ["evGW₀, by VASP on top of our DFT code's G₀W₀, on the structure that r²SCAN relaxed in our DFT code, without spin–orbit coupling or phonons. The levels in G are iterated, while the orbitals and the screening stay r²SCAN's."], "structure": {"cell": {"a": 6.818, "b": 9.605, "c": 10.587, "beta": 105.27}, "sites": [["Y", "4e", 0.2892, 0.0231, 0.7246], ["Mo", "4e", 0.1196, 0.0962, 0.1551], ["Mo", "4e", 0.4195, 0.7435, 0.9893], ["O", "2a", 0, 0, 0], ["O", "4e", 0.0523, 0.0292, 0.2914], ["O", "4e", 0.1108, 0.2227, 0.6461], ["O", "4e", 0.2557, 0.6352, 0.3843], ["O", "4e", 0.2814, 0.6529, 0.0821], ["O", "4e", 0.3767, 0.0567, 0.1812], ["O", "4e", 0.3802, 0.168, 0.9006], ["O", "4e", 0.4791, 0.1266, 0.6039]], "relaxed_in": "r²SCAN", "starting_structure": "a measured one from the Crystallography Open Database"}, "values": {"band_gap_by_evGW₀_in_eV": 6.12, "least_direct_gap_by_evGW₀_in_eV": 6.18}, "notes_on_the_results": {"notes": ["Band gap by evGW₀: 6.12 eV, indirect, from the zone-boundary point k = (0.5, 0, 0) to Γ. The least direct gap is 6.18 eV, at the zone-boundary point k = (0.5, 0, 0). Other k-points, in another valley or along a flat band, lie so near an edge in energy that whether the gap is direct is too close to tell. Taken at face value, the valence band is 0.01 eV lower at the zone-boundary point k = (0.5, 0, −0.5) than at the zone-boundary point k = (0.5, 0, 0). Here k is in the reciprocal axes of the conventional cell.", "Between the two edge states r²SCAN gives a gap of 3.76 eV, one step of GW from it gives 5.75 and evGW₀ gives 6.12.", "One step keeps only the share Z of the correction, 0.75 at the top and 0.79 at the bottom, and iterating the levels restores part of the rest.", "Convergence: the first step is our DFT code's, extrapolated in its k-mesh and basis, with a remainder that is fitted to higher cutoffs in small cells. What the cycles add to it is VASP's, on 2 k-points with the screening cut off at 100 eV. The numerical error is about ±0.11 eV, its largest part from the first step's extrapolations."], "on_the_method": {"caveats": ["The numerical error is about ±0.11 eV, its largest part from the first step's extrapolations."], "uncertainty_of_the_calculation": {"band gap": "0.11 eV"}}}, "run_times": {"this_calculation": ["Our DFT code, G₀W₀@r²SCAN quasiparticle energies with their ground state, 2 runs (42 atoms): 61 s (2 k-points, 1,802 bands, 105 eV screening cutoff) and 67 s (4 k-points, 1,687 bands, 100 eV screening cutoff) on 16 vCPUs (AMD EPYC).", "Our DFT code, G₀W₀@r²SCAN quasiparticle energies with their ground state, 3 runs (42 atoms): from 2.8 min (2 k-points, 3,387 bands, 165 eV screening cutoff) to 12 min (2 k-points, 6,536 bands, 260 eV screening cutoff) on 60 vCPUs (Intel Xeon), summing to 18 min.", "Our DFT code, G₀W₀@r²SCAN quasiparticle energies with their ground state (42 atoms, 2 k-points, 1,687 bands, 100 eV screening cutoff): 5.1 min on 4 vCPUs (Intel Xeon).", "Our DFT code, r²SCAN single point with band energies (42 atoms, 20 k-points, bands at 5 k-points): 13 s on 16 vCPUs (AMD EPYC)."]}}